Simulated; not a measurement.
{"subject": "Diffusion of one Ru adatom on Cu(111) with Pt in a quarter of its top layer", "series": ["Adatoms on Cu(111) with Pt in a quarter of its top layer, in which the adatom changes", "Ru adatoms on Cu(111), with a solute in a quarter of its top layer, in which the solute changes"], "substrate": "The cell has Cu₆₀Pt₄ and one adatom, in 10.07 × 10.07 Å at 60°, and is 21.7 Å high. It was cut from the fcc crystal (a = 3.561 Å in r²SCAN+rVV10), with close-packed rows along x, and its lowest 32 atoms are held. The added element's arrangement is a chosen model, p(2×2), and wasn't compared with others, such as mixed, clustered or misfitted ones. The clean slab was relaxed in each semilocal method, also from one random shake, which found nothing lower by over 0.02 eV. No other reconstruction was tried, whatever the real face does.", "method": {"r²SCAN+rVV10": "Plane-wave PAW in the DFT code, with a cutoff of 570 eV (the middle of a smooth one), 3 × 3 k-points centred on Γ, Gaussian smearing of 0.15 eV extrapolated to zero, and a dipole correction. Spin is collinear, with a free moment. Each site and saddle is converged to 0.03 eV/Å on DFT's own forces, and each saddle's DFT curvature along its path is negative or nearly zero, unless a doubt says otherwise. Forces had an SCF tolerance of 1e-6 eV an atom, which is looser than the default. Each energy had the default, and the program's search for lower electronic states.", "PBEsol": "Converged in the same way at its own lattice constant (+0.1%), with a cutoff of 420 eV. Its points began at r²SCAN+rVV10's, and it had no search of its own for other sites or paths.", "RPBE": "Converged in the same way at its own lattice constant (+3.2%), with a cutoff of 420 eV. Its points began at r²SCAN+rVV10's, and it had no search of its own for other sites or paths.", "search": "The learned potential PET-MAD-S v1.6.0 and then PET-OMat-S v1.0.0, corrected to this case's 22 r²SCAN+rVV10 points, proposed the structures. From 10 unlike places it found 2 sites and traced 3 paths between sites, and 6 exchanges with one surface atom, of which DFT followed the lowest if it came within about 0.6 eV of the hops. Every energy here is DFT's, but which sites a saddle joins, and the stability of each point in other directions, rest on that corrected potential. An exchange that DFT didn't follow can still end far below the adatom's lowest site.", "left_out": "The energies have no zero-point or thermal part, and no spin–orbit coupling. The cell is neutral, and the surface has no defects but those named."}, "known_errors": ["No measurement on a strained, capped, alloyed or partly covered metal was compared. Against 87 measured barriers on flat faces, mostly of metals, r²SCAN+rVV10's median error is 26% (0.08 eV), more often too high than too low, which misses our mark of 20%. Between cases that share an adatom or a substrate and differ by over 0.1 eV, it has the right order in 169 of 186 pairs, with a mean error of 47% of the mean difference. The measurements have errors too, and those of different laboratories sometimes differ severalfold. On the 67 that all three have, the median errors are 25% in r²SCAN+rVV10, 26% in PBEsol and 19% in RPBE.", "Against 26 measured adsorption energies of metal atoms, nearly all on metals, r²SCAN+rVV10's median error is 26% (0.53 eV; always guessing the measured median gives 15%), and it binds too strongly in 21. That misses our mark of 10%.", "A harder search from other starts, begun on another potential, was made for 24 random cases of this sort. It changed none of 31 barriers by over 0.03 eV, and 2 more had a value in only one of the searches. Rearranged structures are only met by chance, and it met one over 0.1 eV below the usual search's lowest in 1 of those cases. In one its lowest site was 1.6 eV (20%) higher.", "In 15 random cases on flat metals, two more layers with a finer k-mesh and more vacuum changed barriers by a mean of 0.01 eV (2% of their mean size) and at most 0.03 eV, and adsorption energies by a mean of 0.04 eV (1% or less of their mean size) and at most 0.14 eV. In 1 case the larger cell gave no barrier. In one more the two cells' lowest sites were unlike structures, 2.8 eV apart.", "In 11 random cases on flat metals, a wider cell changed barriers by a mean of 0.01 eV (3% of their mean size) and at most 0.07 eV, and adsorption energies by a mean of 0.04 eV (1% of their mean size) and at most 0.11 eV. In one more the two cells' lowest sites were unlike structures, 1.1 eV apart."], "meanings": "An adsorption energy is from the clean slab and the free atom, and is negative where the atom binds. A barrier for hopping is the highest saddle on the lowest route that was found from the adatom's lowest site to a copy of it, less that site's energy. A structure counts as rearranged, and not as a site, if an atom of the slab has left its place, or if the adatom lies over 2 Å below where it would touch the slab from above (by covalent radii).", "energies_eV": {"barrier for hopping, in the easiest direction": {"r²SCAN+rVV10": 0.137, "PBEsol": 0.17, "RPBE": 0.233}, "adsorption energy": {"r²SCAN+rVV10": -3.447, "PBEsol": -3.933, "RPBE": -2.768}}, "agreement_between_methods": ["The barrier for hopping spans 0.096 eV among these 3 methods, or 53% of their mean size.", "The adsorption energy spans 1.165 eV among these 3 methods, or 34% of their mean size.", "They agree on the sign of each energy that more than one of them gives."], "rates_per_second": {"about": "At 25, 100, 250 and 400 °C, for crossing one copy of that saddle from the site that its barrier counts from, by transition-state theory with no tunnelling or recrossing. Every method takes r²SCAN+rVV10's prefactors, which treat the adatom alone, on a held slab, as a quantum harmonic oscillator. The prefactors haven't been checked against measurements, and an error of 0.1 eV in a barrier changes a rate 49-fold at 25 °C and 5.6-fold at 400 °C.", "hopping, in the easiest direction": {"prefactor": "2.1e12, 2.1e12, 2.1e12, 2.1e12 (from vibrations of 2.2, 2.3 and 5.1 THz at the site, and 2.6 and 4.9 THz across the saddle)", "note": "The barrier is under 3 kT from 400 °C in r²SCAN+rVV10 and PBEsol. The motion is then no longer by separate hops, and the rate is only a scale.", "r²SCAN+rVV10": "1.0e10, 2.9e10, 9.9e10, 2.0e11", "PBEsol": "2.8e9, 1.1e10, 4.8e10, 1.1e11", "RPBE": "2.4e8, 1.5e9, 1.2e10, 3.7e10", "fastest_over_slowest": "42, 20, 8.4, 5.2"}}, "routes_in_r²SCAN+rVV10": {"barrier for hopping, in the easiest direction": "Routes of this height span the whole plane. On the corrected potential one of them has 3 moves, of 2.3, 1.6 and 1.6 Å, and advances by (-2.5, -4.4) Å."}, "sites_and_saddles_in_r²SCAN+rVV10": {"lowest site": {"place": "an fcc hollow (above no atom of the second layer)", "nearest_neighbours_A": "2 Cu at 2.47, 1 Pt at 2.51", "height_over_the_clean_slab's_outermost_atom_A": 1.94, "most_displaced_atom_of_the_slab": "Cu, by 0.08 Å", "adatom's_Bader_charge_e": 0.26, "adatom's_Hirshfeld_moment_muB": 2.77, "cell's_moment_muB": 3.26, "change_in_the_work_function_eV": -0.69, "atoms_around_the_adatom_A": "Ru 0.00 0.00 0.00; Cu -1.18 -0.83 -2.00; Cu 0.13 1.44 -2.00; Pt 1.40 -0.81 -1.92; Cu -2.38 1.38 -1.90; Cu 0.12 -2.98 -1.92; Cu 2.64 1.39 -1.91"}, "saddle of the hop": {"energy_over_the_lowest_site_eV": 0.137, "place": "0.3 Å from an hcp hollow (above an atom of the second layer)", "nearest_neighbours_A": "1 Cu at 2.38, 2 Cu at 2.48", "height_over_the_clean_slab's_outermost_atom_A": 1.81, "most_displaced_atom_of_the_slab": "Cu, by 0.21 Å", "adatom's_Bader_charge_e": 0.24, "adatom's_Hirshfeld_moment_muB": 2.67, "cell's_moment_muB": 3.07, "change_in_the_work_function_eV": -0.61, "adatom's_rough_share_of_the_motion_along_the_path": 0.79, "atoms_around_the_adatom_A": "Ru 0.00 0.00 0.00; Cu 1.15 0.66 -1.98; Cu -0.24 -1.63 -1.85; Cu -1.53 0.61 -1.85; Pt 2.28 -1.57 -1.77; Pt -0.22 2.77 -1.77; Pt -2.76 -1.59 -1.81; Cu -0.22 -0.13 -3.93; Cu 3.58 0.60 -1.80; Cu 2.31 2.81 -1.80"}, "other site 1": {"energy_over_the_lowest_site_eV": 0.013, "place": "an hcp hollow (above an atom of the second layer)", "nearest_neighbours_A": "2 Cu at 2.46, 1 Pt at 2.52", "height_over_the_clean_slab's_outermost_atom_A": 1.94, "most_displaced_atom_of_the_slab": "Cu, by 0.08 Å", "adatom's_Bader_charge_e": 0.26, "adatom's_Hirshfeld_moment_muB": 2.76, "cell's_moment_muB": 3.27, "change_in_the_work_function_eV": -0.69, "atoms_around_the_adatom_A": "Ru 0.00 0.00 0.00; Cu -1.16 0.84 -2.00; Cu 0.15 -1.43 -2.00; Pt 1.42 0.81 -1.91; Cu -2.35 -1.36 -1.89; Cu 0.14 2.99 -1.92; Cu 2.67 -1.38 -1.92; Cu 0.14 0.07 -4.06"}}, "clean_surface": {"work_function_eV": {"r²SCAN+rVV10": 5.14, "PBEsol": 5.17, "RPBE": 4.83}, "top_layer's_d_band_centre_from_the_Fermi_level_eV": {"r²SCAN+rVV10": {"Cu": -2.5, "Pt": -2.68}}}, "free_atom": {"moment_muB": {"r²SCAN+rVV10": 4.0, "PBEsol": 4.0, "RPBE": 4.0}}, "run_times": ["r²SCAN+rVV10 relaxation of a bulk metal in the DFT code (1 atoms): 8 s on 8 vCPUs (AMD EPYC).", "r²SCAN+rVV10 relaxation of a clean slab (64 atoms): 454 s on 16 vCPUs (AMD EPYC).", "search for sites and paths on the learned potential PET-MAD-S v1.6.0 (65 atoms): 227 s on 8 vCPUs (Intel Xeon).", "r²SCAN+rVV10 single points that steer the search in the DFT code, 6 runs (65 atoms): 117 to 500 s each on 16 vCPUs (AMD EPYC, Intel Xeon).", "search for sites and paths on the learned potential PET-OMat-S v1.0.0, corrected to the DFT points so far, 3 runs (65 atoms): 128 to 261 s each on 8 vCPUs (AMD EPYC, Intel Xeon).", "r²SCAN+rVV10 points that settle a minimum, and its search for lower states, in the DFT code, 2 runs (65 atoms): 567 to 1,290 s each on 16 vCPUs (AMD EPYC, AMD EPYC 9755).", "r²SCAN+rVV10 points that settle a saddle, and its search for lower states, in the DFT code, 2 runs (65 atoms): 969 to 1,161 s each on 16 vCPUs (AMD EPYC 9755, Intel Xeon).", "r²SCAN+rVV10 single point of a clean slab, with the search for lower states, in the DFT code (64 atoms): 638 s on 16 vCPUs (Intel Xeon).", "r²SCAN+rVV10 states of a free atom in the DFT code (1 atoms): 60 s on 8 vCPUs (AMD EPYC).", "r²SCAN+rVV10 single points for the adatom's vibrations in the DFT code, 2 runs (65 atoms): 618 to 945 s each on 16 vCPUs (AMD EPYC, Intel Xeon 6975P-C).", "PBEsol relaxation of a bulk metal in the DFT code (1 atoms): 7 s on 8 vCPUs (AMD EPYC).", "PBEsol relaxation of a clean slab, 2 runs (64 atoms): 19 to 173 s each on 16 vCPUs (AMD EPYC, Intel Xeon).", "PBEsol single point of a clean slab, with the search for lower states, in the DFT code (64 atoms): 153 s on 16 vCPUs (AMD EPYC).", "PBEsol states of a free atom in the DFT code (1 atoms): 14 s on 8 vCPUs (AMD EPYC).", "PBEsol points that settle a minimum, and its search for lower states, in the DFT code, 2 runs (65 atoms): 466 to 728 s each on 16 vCPUs (Intel Xeon, Intel Xeon 6975P-C).", "PBEsol points that settle a saddle, and its search for lower states, in the DFT code, 2 runs (65 atoms): 280 to 557 s each on 16 vCPUs (AMD EPYC, AMD EPYC 9755).", "RPBE relaxation of a bulk metal in the DFT code (1 atoms): 6 s on 8 vCPUs (AMD EPYC).", "RPBE relaxation of a clean slab, 2 runs (64 atoms): 16 to 465 s each on 16 vCPUs (AMD EPYC, Intel Xeon).", "RPBE single point of a clean slab, with the search for lower states, in the DFT code (64 atoms): 203 s on 16 vCPUs (Intel Xeon).", "RPBE states of a free atom in the DFT code (1 atoms): 16 s on 8 vCPUs (AMD EPYC).", "RPBE points that settle a minimum, and its search for lower states, in the DFT code, 2 runs (65 atoms): 266 to 337 s each on 16 vCPUs (AMD EPYC, Intel Xeon).", "RPBE points that settle a saddle, and its search for lower states, in the DFT code, 2 runs (65 atoms): 375 to 405 s each on 16 vCPUs (AMD EPYC, Intel Xeon)."]}